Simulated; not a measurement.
{"formula": "K2CdNiF6", "space_group": "Fm-3m", "property": "Bader charges", "method": {"name": "r²SCAN+U (U = 2.4 eV on Ni), with Bader's analysis of the density", "program": "our DFT code", "known_error": "In our tests on over 100 crystals, our DFT code's and VASP's mean charges of an element differed by 0.01 e in the median, and by about 0.3 e at most, in perchlorates, where our DFT code's match a calculation with all the electrons."}, "notes": ["A Bader charge is not an oxidation state: in a salt it's usually smaller, and in an alloy it also counts how the atoms share the space.", "Our own script averages the atoms' charges, and gives any maximum of the density on a bond between two like atoms of a non-metal or metalloid to those atoms.", "The remaining notes are on the crystal's structure and ground state.", "In our tests on five chlorides and bromides, the gap in r²SCAN with a U was up to 1.5 eV too narrow. We have tested no fluoride, whose gap may be several eV too narrow.", "r²SCAN+U can choose the wrong magnetic order, or give one to a crystal that really has none."], "caution": "The crystal's structure or ground state is in some doubt; see the notes after the results.", "values": {"mean_charges_e": {"K": 0.9, "Cd": 1.5, "Ni": 1.49, "F": -0.8}, "mean_basin_volumes_Å3": {"K": 19.2, "Cd": 13.4, "Ni": 8.5, "F": 14.5}}, "structure": {"cell": {"a": 8.383}, "sites": [["K", "8c", 0.25, 0.25, 0.25], ["Cd", "4a", 0, 0, 0], ["Ni", "4b", 0.5, 0.5, 0.5], ["F", "24e", 0.2618, 0, 0]], "relaxed_in": "r²SCAN+U (U = 2.4 eV on Ni)", "starting_structure": "a guess, made by putting other elements into a known structure and scaling its cell"}, "ground_state": {"method": "r²SCAN+U", "program": "our DFT code", "energy_above_hull_meV_per_atom": 13, "magnetic_order": "antiferromagnetic"}, "notes_on_the_results": {"notes": ["The remaining notes are on the crystal's structure and ground state.", "In rougher runs, whose k-points may differ, another magnetic order lies only 1.1 meV per Ni above the one that is given, and has a gap in r²SCAN+U that is about 0.3 eV wider."]}, "run_times": {"this_property": ["Our DFT code, r²SCAN+U single point with Bader charges (20 atoms, 216 k-points, spin-polarised): 26 s on 16 vCPUs (Intel Xeon)."]}}